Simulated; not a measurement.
{"formula": "CaTi2O4", "space_group": "Cmcm", "property": "barrier to an ion's migration", "of": {"ion": "O", "charge": -2, "mechanism": "interstitial", "path": "the easiest"}, "method": {"name": "r²SCAN+U (U = 1.4 eV on Ti) in a supercell, on paths from nudged elastic bands in the learned potential PET-OMat", "program": "The DFT code, with UPET 0.3.1 and ASE 3.30 for the paths", "known_error": "For insulators' own interstitials we have compared only four barriers with measurements, and plain r²SCAN was 0.2 to 0.4 eV too low for F in three fluorites, and 0.06 for Ag in AgBr; none of those tests was on a magnet."}, "notes": ["The barrier is the least energy, above the lowest form of one isolated interstitial, at which the hops that were found join into an endless path. The energy to make the interstitial, its binding to other defects, and zero-point motion are left out.", "Each energy has its own size correction, for the strain between the defect and its periodic copies, which the potential finds in a cell of 252 atoms.", "PET-OMat takes no spins as input, and learned mostly from parallel ones.", "Fixed settings of the search for hops, unless a run says otherwise: BFGS relaxes the defect's forms to 0.015 eV/Å or for 150 steps, whichever comes first. A band starts with 5 to 9 images between its ends, and has springs of 1 eV/Å² and the improved tangent. FIRE moves it to 0.3 eV/Å or for 25 steps, and then, with its top image climbing and looser limits for the others, to 0.04 eV/Å or for 80 steps. A band that passes a resting place is split there. A top image that hasn't settled is then moved on its own, by BFGS. A hop is given up if its ends relax to other places, if over 0.12 eV/Å is left on its top image, or if an atom jumps over 2.2 Å between images. In a larger cell BFGS relaxes each form and saddle to 0.01 eV/Å or for 110 steps, with a saddle kept from moving along its band. Any band still running 120 minutes into the search is stopped, and so is any relaxation at 180 minutes.", "Fixed settings of DFT's correction of a hop: it takes up to 10 quasi-Newton steps, which start from the potential's force constants and move no atom over 0.2 Å. They end once the next is predicted to change the energy by under 0.02 eV, or 0.06 after the last that is allowed, and that change is added. A saddle whose first forces reach 0.15 eV/Å (rms) is also tested by a step off it, if any step is left.", "The remaining notes are on the crystal's structure and ground state.", "r²SCAN+U can choose the wrong magnetic order, or give one to a crystal that really has none.", "A U can give moments to a compound with one d electron that really has none, as it does the metal SrVO₃, and VO₂, whose ions really pair."], "caution": "Some of these results are doubtful; see the notes after them.", "values": {"barrier_eV": 0.4, "path_crosses_the_crystal": "along a", "hops_calculated_in_DFT": [{"between": "form A and form A", "atoms_move_by_Å": [1.99, 1.99], "saddle_above_the_lowest_form_eV": 0.4}], "neighbours_of_the_ion_that_moves_farthest": {"at_the_limiting_saddle": "2 Ti at 1.88 Å and 1 Ca at 2.13 Å", "nearest_other_atom_there": "O at 2.26 Å", "nearest_Ti_there_had_they_not_moved": "1.89 Å"}, "size_correction_in_the_barrier_eV": -0.01, "by_the_learned_potential_alone": {"barrier_eV": 0.55, "energies_along_the_limiting_hop_without_size_correction_eV": [0.0, 0.13, 0.42, 0.56, 0.42, 0.13, 0.0], "limiting_hop_bows_by_Å": 0.0}}, "structure": {"cell": {"a": 3.094, "b": 10.025, "c": 9.986}, "sites": [["Ca", "4c", 0, 0.1142, 0.25], ["Ti", "8f", 0, 0.368, 0.0678], ["O", "4a", 0, 0, 0], ["O", "4c", 0, 0.4408, 0.25], ["O", "8f", 0, 0.2722, 0.6072]], "relaxed_in": "r²SCAN+U (U = 1.4 eV on Ti)", "starting_structure": "a measured one from the Crystallography Open Database"}, "ground_state": {"method": "r²SCAN+U", "program": "dft", "energy_above_hull_meV_per_atom": 0, "magnetic_order": "antiferromagnetic"}, "notes_on_the_results": {"notes": ["The supercell has 84 atoms and repeats every 9.2 Å, with the crystal's lattice held. The interstitial is made by adding O²⁻, against a uniform background charge, so no polaron goes with it.", "The potential's own values, the hops' lengths and the size corrections come from structures that the learned potential PET-OMat relaxed and DFT didn't. The potential was trained on PBE, and has no notion of charge.", "As the potential relaxes it, without DFT, the interstitial can rest in several forms. Form A is at (0.50, 0.05, 0.11), with 2 Ti at 1.89 Å and 2 Ca at 2.20 Å. Form B, which is 0.51 eV higher, is at (0.50, 0.64, 0.09), with 3 Ti at 1.98 Å and 1 Ca at 2.13 Å.", "The supercell's net moment is 0.0 μB with the interstitial at rest, and 0.0 at the saddle. Each was started from one pattern of spins, and other states of the spins or orbitals, which weren't searched, could shift the barrier.", "On the potential's interstitial and saddle, r²SCAN+U found forces of 0.64 eV/Å (rms). Relaxing them in r²SCAN+U moved atoms by up to 0.13 Å. That took 4 steps for the interstitial and 6 steps for the saddle.", "No barrier is given for all three directions, since the search in the learned potential failed to reach the saddle of a hop that may decide the barrier.", "In the supercell the potential has 0.56 eV for the saddle that limits its own easiest path, and on the same structures, with no atom moved, a second potential, MACE-MPA-0, has 0.30 eV.", "The search follows a limited number of forms and hops, and can miss a lower path. Of 35 candidate hops, 16 were followed to a saddle, and 3 of those proved to be several hops in a row.", "The remaining notes are on the crystal's structure and ground state.", "Only estimates put some other structures of this formula higher, so one may still be lower. They rest on stored DFT results in the DFT code's r²SCAN+U+rVV10, shifted by a fit to the scale of the DFT code's r²SCAN+U. Only the shift depends on structures that a learned potential relaxed.", "The lowest calculated mixture of competing phases rests on the fitted energy of Ti, with which that metal's compounds are usually off by 0.1 eV for each of its atoms, and seldom by over 0.3. Alloys and other metal-rich compounds of Ti are left out in r²SCAN+U, and one of them might lower the mixture."]}, "run_times": {"this_property": ["The learned potential PET-OMat, relaxations and nudged elastic bands for an interstitial's hops (85 atoms, at least 16 paths, minima and saddles relaxed again with 253 atoms): 71 min on 16 vCPUs (Intel Xeon).", "The learned potential PET-OMat, finite-difference Hessian to precondition DFT's steps, 2 runs (85 atoms): 57 to 58 s each on 4 vCPUs (AMD EPYC).", "r²SCAN+U single point, 13 runs (85 atoms, 1 k-point, spin-polarised, charged cell): 58 s to 2.4 min each on 4 vCPUs (AMD EPYC), summing to 18 min.", "Together these used 20 vCPU-hours."]}}